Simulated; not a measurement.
{"formula": "TiVW2", "space_group": "F-43m", "property": "relaxed structure and formation energy", "method": {"name": "r²SCAN", "program": "our DFT code", "known_error": "On magnetic metals in our tests, it missed measured formation enthalpies by 0.08 eV per atom and volumes by 2% on average. Its competing phases and elements may have used any of our builds. Put on one zero, their energies agreed within 0.13 meV per atom in nine of ten, but about one magnetic run in fifty ended in another state."}, "notes": ["A learned potential took the relaxation's first steps, and DFT finished it. No distortion of lower symmetry was looked for, except any that an order of spins or orbitals brings, so the crystal may be unstable against one.", "The values with spin–orbit coupling rest on a further run, with no atom moved and the spins started along c. All the others leave it out. In our tests on six compounds, our DFT code and VASP differed by 0.01 eV per atom on average in the coupling's effect on the formation energy.", "The hull is built from a list of measured and predicted phases of these elements, in the same method. Most of those were relaxed by a learned potential and then loosely by DFT, which in a few left the potential's cell as it was.", "In our tests the cohesive energies of 22 transition metals missed by 0.4 eV per atom on average, and a compound carries its elements' errors in proportion.", "The states at the Fermi level are averaged over about 0.1 eV.", "A label such as W1 counts that element's sites, in the structure's order.", "The formation energy is relative to ω-Ti (lower in r²SCAN than its usual form), bcc V and bcc W.", "Our list of phases has no other structure of this formula, so none was compared.", "r²SCAN can give a metal moments that are too large, or that the real one lacks, and can choose the wrong order."], "caution": "Some of these results are doubtful; see the notes after them.", "structure": {"cell": {"a": 6.279}, "sites": [["Ti", "4a", 0, 0, 0], ["V", "4c", 0.25, 0.25, 0.25], ["W", "4b", 0.5, 0.5, 0.5], ["W", "4d", 0.75, 0.75, 0.75]], "relaxed_in": "r²SCAN", "before_relaxation": {"source": "a calculated one from the Open Quantum Materials Database", "space_group": "F-43m", "cell": {"a": 6.266}, "sites": [["Ti", "4a", 0, 0, 0], ["V", "4c", 0.25, 0.25, 0.25], ["W", "4b", 0.5, 0.5, 0.5], ["W", "4d", 0.75, 0.75, 0.75]]}}, "values": {"formation_energy_eV_per_atom": -0.045, "energy_above_hull_meV_per_atom": 28, "cohesive_energy_eV_per_atom": 6.37, "band_gap_eV": 0.0, "states_at_fermi_level_per_eV_per_atom": 0.75, "unenhanced_sommerfeld_coefficient_mJ_per_K2_per_mol_of_atoms": 1.78, "density_g_per_cm3": 12.52, "volume_Å3_per_atom": 15.47, "magnetic_order": "antiferromagnetic", "kind_of_order_is_decided_in_this_method": true, "net_moment_μB_per_formula_unit": 0.0, "formation_energy_with_spin_orbit_eV_per_atom": -0.031, "band_gap_with_spin_orbit_eV": 0.0, "states_at_fermi_level_with_spin_orbit_per_eV_per_atom": 0.76, "dimensions_of_bonding": 3, "is_polar": false, "nearest_neighbours_Å": {"Ti–V": 2.72, "V–W": 2.72, "W–W": 2.72}, "neighbours": {"Ti": "4 V at 2.72 Å and 10 W (4 at 2.72 and 6 at 3.14 Å)", "V": "4 Ti at 2.72 Å and 10 W (4 at 2.72 and 6 at 3.14 Å)", "W1": "4 V at 2.72 Å, 4 W at 2.72 Å and 6 Ti at 3.14 Å", "W2": "4 W at 2.72 Å, 4 Ti at 2.72 Å and 6 V at 3.14 Å"}, "lowest_mixture_of_other_formulas": [{"formula": "VW2", "space_group": "I4/mmm", "share_of_atoms": 0.75, "formation_energy_eV_per_atom": -0.096, "structure_is_from": "OQMD"}, {"formula": "Ti", "share_of_atoms": 0.25}], "energy_above_that_mixture_meV_per_atom": 28}, "notes_on_the_results": {"notes": ["The relaxed crystal is itself among the listed phases, one from OQMD.", "In its magnetic order, a distortion strains the crystal by up to 0.4%, which is averaged out in the structure that is given."]}, "run_times": {"relaxation_and_ground_state": ["The learned potential PET-OMat, first guess at the structure, which DFT may not use (4 atoms): 7 s on 4 vCPUs (AMD EPYC).", "Our DFT code, r²SCAN single point, 8 runs: from 5 s (4 atoms, 8×8×8 k-mesh, light settings) to 32 s (8 atoms, 256 k-points, spin-polarised, light settings) on 4 vCPUs (AMD EPYC), summing to 1.9 min.", "Our DFT code, r²SCAN single point (8 atoms, 864 k-points, spin-polarised): 18 s on 16 vCPUs (AMD EPYC).", "Our DFT code, r²SCAN relaxation (4 atoms, 9×9×9 k-mesh, spin-polarised, 5 steps): 13 s on 4 vCPUs (AMD EPYC).", "Our DFT code, r²SCAN relaxation, 2 runs (spin-polarised, 5 steps): 13 s (4 atoms, 15×15×15 k-mesh) and 14 s (8 atoms, 338 k-points) on 16 vCPUs (AMD EPYC).", "Our DFT code, r²SCAN single point with band energies (8 atoms, 864 k-points, bands at 180 k-points, spin-polarised): 23 s on 16 vCPUs (AMD EPYC).", "Our DFT code, r²SCAN single point with density of states (8 atoms, 196 k-points, 1,568-point k-mesh for the density of states, spin-polarised): 14 s on 16 vCPUs (AMD EPYC).", "Our DFT code, r²SCAN+SOC single point with density of states (8 atoms, 196 k-points, 1,568-point k-mesh for the density of states): 83 s on 16 vCPUs (AMD EPYC).", "Together these used 53 vCPU-minutes."]}}